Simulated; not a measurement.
{"series": "Capture at the (+3/+2) level of v_C in 4H-SiC, alone and with a neighbouring defect", "what_changes": "the neighbour", "about": "These values are gathered from the members' own records, and the series may have further members that aren't given here. A pair of members is compared in the methods that have both. The methods disagree on it if two put it in opposite orders, each by more than any stated margin, and it's otherwise too close to tell if one is within that margin. Signs are counted likewise. A percentage is null where the mean size is within the margin. Agreement between methods doesn't show that they're right.", "quantities": [{"quantity": "the level above the valence band, in eV", "methods_and_checks": ["DFT, in supercells of 120 to 224 sites, with the screened hybrid HSE06, r²SCAN with 1/ε∞ of exact exchange (DD-r²SCAN), the middle-range hybrid HISS and plain r²SCAN. Each has its own band edges and its own curves, along the line between the two charges' minima. A small v is a vacancy. HSE06's levels passed their lab check, missing 55 measured ones, mostly in Si, Ge and GaN, by 0.13 eV on average (10% of the gap), while HISS's and r²SCAN's failed it. HSE06's differences within a host missed by 0.14 eV, nearly their own mean size, its only three in oxides were about 0.4 eV too shallow, and no gate oxide or silicon nitride was checked."], "members": [{"member": "v_C–v_C", "note": "It lies on the hexagonal site of C and the quasi-cubic site of C. Its own record has further notes.", "HSE06": 0.45, "DD-r²SCAN": 0.64, "HISS": 0.73}, {"member": "v_C–H_i", "note": "It lies on the hexagonal site of C. +2 is never the stable charge. Its own record has further notes.", "HSE06": 0.86, "HISS": 1.18, "r²SCAN": 0.4}, {"member": "N_C–v_C", "note": "It lies on the hexagonal site of C and the quasi-cubic site of C. Its own record has further notes.", "HSE06": 1.17, "DD-r²SCAN": 1.24, "HISS": 1.52, "r²SCAN": 0.71}, {"member": "O_C–v_C", "note": "It lies on the hexagonal site of C and the quasi-cubic site of C. +3 is never the stable charge. Its own record has further notes. It's outside the gap in r²SCAN.", "HSE06": 0.27, "DD-r²SCAN": 0.44, "HISS": 0.56, "r²SCAN": -0.06}, {"member": "F_C–v_C", "note": "It lies on the quasi-cubic site of C and the quasi-cubic site of C. Its own record has further notes.", "HSE06": 0.94, "DD-r²SCAN": 1.01, "HISS": 1.25, "r²SCAN": 0.5}, {"member": "P_C–v_C", "note": "It lies on the quasi-cubic site of C and the quasi-cubic site of C. Its own record has further notes.", "HSE06": 0.91, "DD-r²SCAN": 0.99, "HISS": 1.25, "r²SCAN": 0.47}, {"member": "P_Si–v_C", "note": "It lies on the hexagonal site of Si and the quasi-cubic site of C. Its own record has further notes.", "HSE06": 0.65, "DD-r²SCAN": 0.73, "HISS": 0.97, "r²SCAN": 0.22}, {"member": "S_C–v_C", "note": "It lies on the hexagonal site of C and the quasi-cubic site of C. Its own record has further notes.", "HSE06": 0.58, "DD-r²SCAN": 0.77, "HISS": 0.89, "r²SCAN": 0.26}, {"member": "Cl_C–v_C", "note": "It lies on the quasi-cubic site of C and the quasi-cubic site of C. Its own record has further notes.", "HSE06": 0.98, "DD-r²SCAN": 1.05, "HISS": 1.28, "r²SCAN": 0.55}, {"member": "As_Si–v_C", "note": "It lies on the hexagonal site of Si and the quasi-cubic site of C. Its own record has further notes.", "HSE06": 0.76, "DD-r²SCAN": 0.84, "HISS": 1.11, "r²SCAN": 0.31}]}, {"quantity": "the mean of the two charges' relaxation energies, in eV", "methods_and_checks": ["DFT, in supercells of 120 to 224 sites, with the screened hybrid HSE06, r²SCAN with 1/ε∞ of exact exchange (DD-r²SCAN), the middle-range hybrid HISS and plain r²SCAN. Each has its own band edges and its own curves, along the line between the two charges' minima. A small v is a vacancy. These missed their lab check: 20 in HSE06, mostly in GaN, were too large by 0.17 eV on average (53% of their mean), as an offset and not a factor, though changes within a host were good to 28%."], "members": [{"member": "v_C–v_C", "note": "It lies on the hexagonal site of C and the quasi-cubic site of C. Its own record has further notes.", "HSE06": 0.61, "DD-r²SCAN": 0.65, "HISS": 0.71, "r²SCAN": 0.58}, {"member": "v_C–H_i", "note": "It lies on the hexagonal site of C. +2 is never the stable charge. Its own record has further notes.", "HSE06": 0.69, "DD-r²SCAN": 0.73, "HISS": 0.75, "r²SCAN": 0.68}, {"member": "N_C–v_C", "note": "It lies on the hexagonal site of C and the quasi-cubic site of C. Its own record has further notes.", "HSE06": 0.6, "DD-r²SCAN": 0.6, "HISS": 0.65, "r²SCAN": 0.55}, {"member": "O_C–v_C", "note": "It lies on the hexagonal site of C and the quasi-cubic site of C. +3 is never the stable charge. Its own record has further notes.", "HSE06": 0.56, "DD-r²SCAN": 0.57, "HISS": 0.62, "r²SCAN": 0.52}, {"member": "F_C–v_C", "note": "It lies on the quasi-cubic site of C and the quasi-cubic site of C. Its own record has further notes.", "HSE06": 0.57, "DD-r²SCAN": 0.57, "HISS": 0.63, "r²SCAN": 0.52}, {"member": "P_C–v_C", "note": "It lies on the quasi-cubic site of C and the quasi-cubic site of C. Its own record has further notes.", "HSE06": 0.57, "DD-r²SCAN": 0.58, "HISS": 0.63, "r²SCAN": 0.52}, {"member": "P_Si–v_C", "note": "It lies on the hexagonal site of Si and the quasi-cubic site of C. Its own record has further notes.", "HSE06": 0.52, "DD-r²SCAN": 0.52, "HISS": 0.61, "r²SCAN": 0.44}, {"member": "S_C–v_C", "note": "It lies on the hexagonal site of C and the quasi-cubic site of C. Its own record has further notes.", "HSE06": 0.57, "DD-r²SCAN": 0.6, "HISS": 0.66, "r²SCAN": 0.53}, {"member": "Cl_C–v_C", "note": "It lies on the quasi-cubic site of C and the quasi-cubic site of C. Its own record has further notes.", "HSE06": 0.6, "DD-r²SCAN": 0.61, "HISS": 0.66, "r²SCAN": 0.56}, {"member": "As_Si–v_C", "note": "It lies on the hexagonal site of Si and the quasi-cubic site of C. Its own record has further notes.", "HSE06": 0.52, "DD-r²SCAN": 0.53, "HISS": 0.58, "r²SCAN": 0.47}], "agreement": {"margin": 0.03, "all methods": {"on_each_member's_sign": {"agree": 10, "disagree": 0}, "on_each_pair's_order": {"agree": 25, "disagree": 0, "too_close_to_tell": 20}}, "DD-r²SCAN against HSE06": {"on_each_member's_sign": {"agree": 10, "disagree": 0}, "on_each_pair's_order": {"agree": 28, "disagree": 0, "too_close_to_tell": 17}, "mean_difference": 0.015, "mean_absolute_difference_as_percent_of_the_mean_size": 2.6, "mean_absolute_difference_in_changes_between_members_as_percent_of_their_mean_size": 32.2}, "HISS against HSE06": {"on_each_member's_sign": {"agree": 10, "disagree": 0}, "on_each_pair's_order": {"agree": 25, "disagree": 0, "too_close_to_tell": 20}, "mean_difference": 0.069, "mean_absolute_difference_as_percent_of_the_mean_size": 11.9, "mean_absolute_difference_in_changes_between_members_as_percent_of_their_mean_size": 33.1}, "r²SCAN against HSE06": {"on_each_member's_sign": {"agree": 10, "disagree": 0}, "on_each_pair's_order": {"agree": 28, "disagree": 0, "too_close_to_tell": 17}, "mean_difference": -0.044, "mean_absolute_difference_as_percent_of_the_mean_size": 7.6, "mean_absolute_difference_in_changes_between_members_as_percent_of_their_mean_size": 35.1}}}, {"quantity": "the classical barrier to capturing an electron, in eV, where the level is in the gap and the curves give one under 2.5", "methods_and_checks": ["DFT, in supercells of 120 to 224 sites, with the screened hybrid HSE06, r²SCAN with 1/ε∞ of exact exchange (DD-r²SCAN), the middle-range hybrid HISS and plain r²SCAN. Each has its own band edges and its own curves, along the line between the two charges' minima. A small v is a vacancy. These missed their lab check: half of 16 in HSE06 were 0.12 to 2.3 eV where the measured activation energy is under 0.09, so a high one doesn't show that the real capture is slow."], "members": [{"member": "v_C–v_C", "note": "It lies on the hexagonal site of C and the quasi-cubic site of C. Its own record has further notes. HSE06's is not found, as the level stops moving."}, {"member": "v_C–H_i", "note": "It lies on the hexagonal site of C. +2 is never the stable charge. Its own record has further notes. HSE06's is not found, as the level stops moving."}, {"member": "N_C–v_C", "note": "It lies on the hexagonal site of C and the quasi-cubic site of C. Its own record has further notes. HSE06's, DD-r²SCAN's, HISS's and r²SCAN's rest on an extended curve."}, {"member": "O_C–v_C", "note": "It lies on the hexagonal site of C and the quasi-cubic site of C. +3 is never the stable charge. Its own record has further notes. HSE06's rests on an extended curve."}, {"member": "F_C–v_C", "note": "It lies on the quasi-cubic site of C and the quasi-cubic site of C. Its own record has further notes. HSE06's, DD-r²SCAN's, HISS's and r²SCAN's rest on an extended curve."}, {"member": "P_C–v_C", "note": "It lies on the quasi-cubic site of C and the quasi-cubic site of C. Its own record has further notes. HSE06's is 1.5 to 2.3, by where the extension begins. r²SCAN's rests on an extended curve."}, {"member": "P_Si–v_C", "note": "It lies on the hexagonal site of Si and the quasi-cubic site of C. Its own record has further notes. HSE06's is over 2.5."}, {"member": "S_C–v_C", "note": "It lies on the hexagonal site of C and the quasi-cubic site of C. Its own record has further notes. HSE06's is over 2.5. r²SCAN's rests on an extended curve."}, {"member": "Cl_C–v_C", "note": "It lies on the quasi-cubic site of C and the quasi-cubic site of C. Its own record has further notes. HSE06's, DD-r²SCAN's, HISS's and r²SCAN's rest on an extended curve."}, {"member": "As_Si–v_C", "note": "It lies on the hexagonal site of Si and the quasi-cubic site of C. Its own record has further notes. HSE06's is over 2.5."}]}, {"quantity": "the classical barrier to capturing a hole, in eV, where the level is in the gap and the curves give one under 2.5", "methods_and_checks": ["DFT, in supercells of 120 to 224 sites, with the screened hybrid HSE06, r²SCAN with 1/ε∞ of exact exchange (DD-r²SCAN), the middle-range hybrid HISS and plain r²SCAN. Each has its own band edges and its own curves, along the line between the two charges' minima. A small v is a vacancy. These missed their lab check: half of 16 in HSE06 were 0.12 to 2.3 eV where the measured activation energy is under 0.09, so a high one doesn't show that the real capture is slow."], "members": [{"member": "v_C–v_C", "note": "It lies on the hexagonal site of C and the quasi-cubic site of C. Its own record has further notes.", "HSE06": 0.02, "DD-r²SCAN": 0.0, "HISS": 0.0}, {"member": "v_C–H_i", "note": "It lies on the hexagonal site of C. +2 is never the stable charge. Its own record has further notes.", "HSE06": 0.04, "DD-r²SCAN": 0.06, "r²SCAN": 0.03}, {"member": "N_C–v_C", "note": "It lies on the hexagonal site of C and the quasi-cubic site of C. Its own record has further notes.", "r²SCAN": 0.01}, {"member": "O_C–v_C", "note": "It lies on the hexagonal site of C and the quasi-cubic site of C. +3 is never the stable charge. Its own record has further notes.", "HSE06": 0.04, "DD-r²SCAN": 0.01, "HISS": 0.0}, {"member": "F_C–v_C", "note": "It lies on the quasi-cubic site of C and the quasi-cubic site of C. Its own record has further notes.", "HSE06": 0.09, "r²SCAN": 0.0}, {"member": "P_C–v_C", "note": "It lies on the quasi-cubic site of C and the quasi-cubic site of C. Its own record has further notes.", "HSE06": 0.05, "DD-r²SCAN": 0.08, "r²SCAN": 0.0}, {"member": "P_Si–v_C", "note": "It lies on the hexagonal site of Si and the quasi-cubic site of C. Its own record has further notes.", "HSE06": 0.01, "DD-r²SCAN": 0.03, "HISS": 0.06, "r²SCAN": 0.03}, {"member": "S_C–v_C", "note": "It lies on the hexagonal site of C and the quasi-cubic site of C. Its own record has further notes.", "HSE06": 0.0, "DD-r²SCAN": 0.02, "HISS": 0.02, "r²SCAN": 0.04}, {"member": "Cl_C–v_C", "note": "It lies on the quasi-cubic site of C and the quasi-cubic site of C. Its own record has further notes.", "HSE06": 0.09, "r²SCAN": 0.0}, {"member": "As_Si–v_C", "note": "It lies on the hexagonal site of Si and the quasi-cubic site of C. Its own record has further notes.", "HSE06": 0.03, "DD-r²SCAN": 0.05, "r²SCAN": 0.01}]}]}